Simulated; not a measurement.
{"property": "core-level binding energies and their shifts (XPS)", "surface": "bare RuAl(110)", "species": "SiH2 (silylene), adsorbed whole. Its Si is bonded to 2 Ru of the surface.", "structure_from": "r²SCAN+rVV10 in our DFT code relaxed it, after a search with a learned potential. It's the lowest structure found in which the adsorbate stays whole, but the search also met a lower product of a reaction. In that functional it lies at -4.34 eV from the clean slab and the free adsorbate.", "series": ["Core levels after adsorption of SiHx on bare RuAl(110), changing the number of H", "Core levels after adsorption of SiH2 on bare silicides and aluminides, changing the compound"], "slab": "The slab was cut from the bulk crystal, with 4 atomic layers. The lowest 2 are held at the bulk's places. Here its cell has 32 Ru, 32 Al, Si and 2 H in all, on 1.00 nm², which makes 1.00 of the added species per nm².", "definition": "A binding energy is the energy that takes one electron out of that atom's core shell, with the other electrons relaxed and the nuclei held, as in the main line of an X-ray photoelectron spectrum (XPS). It counts from the Fermi level. For a shift from a gas, the clean face's work function is added. A shift is this line less the other, so that a positive one is a higher binding energy. Its initial-state part is the change in the depth of the shell's Kohn–Sham level without a hole, and its final-state part is the rest, which is negative where the hole is better screened. Satellites, multiplets and vibrations are left out.", "method": "Plane-wave PAW DFT in VASP 6.6.1, in r²SCAN, RPBE and PBEsol, all on that one structure, with a cutoff of 450 eV, real-space projectors, Gaussian smearing of 0.15 eV, a Γ-centred 3×3 mesh, and the Coulomb kernel cut off across the vacuum. The PAW files are Ru, Al_GW, Si_GW and H. Each energy is the difference of two self-consistent total energies, with and without the hole (ΔSCF). The hole is spherical and has no spin, and the rest of the core is frozen. The runs have no spin. The electron goes to the Fermi level. Our own classical correction, for a charge and its mirror image with the calculated dipole, takes out the repulsion of the hole's periodic images. Charges are Bader's, from critic2, and count the hole's own. They're only a rough guide to a shift, since a hole makes its atom's basin swell, and the border between two atoms of one element moves easily. So a species' gain of Bader electrons overstates what the hole draws from the slab, most of all where its atom is bonded to the surface. A bond here is a distance within about 0.4 Å of the sum of two covalent radii.", "scale": "The calculation gives only differences, so each functional is made to match one measured line of each element, which no shift depends on: Si 2p3/2 at 107.1 eV in SiH4 gas (our estimate from the 107.3 eV that Ozaki et al., 2016 give for Si 2p, which we take for the doublet's centre); Ru 3d5/2 at 280 eV from the Fermi level in ruthenium (as given by the X-Ray Data Booklet); Al 2p3/2 at 72.7 eV from the Fermi level in aluminium (as given by Preobrajenski et al., 2021).", "known_errors": "Our lab check was on faces of metals, clean and with atoms or small molecules. r²SCAN missed 19 measured shifts of the substrate's own top atoms by 0.07 eV on average, or 20% of their mean size (RPBE by 0.06 eV and PBEsol by 0.06 eV), and by 0.1 at most, and had the right sign in 15 of the 15 of 0.2 eV or more. It missed 34 binding energies by 0.20 eV on average, or 0.05% (RPBE by 0.26 eV and PBEsol by 0.27 eV), and by 0.7 at most. In a change of those from one species or surface to another it missed by 0.29 eV, or 23% of the changes' mean size. That met our own marks. It had no case like this one, with such a species on this sort of substrate, so these values' errors may be larger. The scale of Ru and Al is set in a metallic crystal, and carries over to other materials less well. On such scales r²SCAN's binding energies of gases were off from measurements by -0.1 to +0.1 eV for Sn, -1.2 to -0.3 eV for Ti, -1.1 to -0.3 eV for Cr, +0.3 to +0.4 eV for Fe and +0.2 to +0.9 eV for Co (at most 0.3%), and no other element was tested. A distance between such a line and another element's has that error too, and shifts between like compounds should be surer. On the molecules by which we chose the PAW files, r²SCAN's shifts differed on average from those of all-electron PySCF, whose whole core relaxes, by 0.18 eV for Si (7%; 6 molecules; 0.11 eV in the final-state part alone), 0.34 eV for Ru (5%; 3 molecules; 0.07 eV in the final-state part alone) and 0.15 eV for Al (6%; 6 molecules; 0.09 eV in the final-state part alone). In tests on Al, Cu or Ru, a line moved by 0.02 eV on average and 0.07 at most with the holes twice as far apart, at the same coverage (6 holes, in PBEsol); by 0.01 eV on average and 0.02 at most with a finer k-mesh (6 holes, in PBEsol); by 0.04 eV on average and 0.14 at most with a cutoff of 600 eV and exact projectors (6 holes, in r²SCAN). At the top of a tall species the holes' distance moved one by 0.11 eV. No thicker slab of a metal was tested. No shift of a surface species from a free molecule was checked against measurements, and such a one also has the error of the face's vacuum level. The lines are for this coverage, and include the field of the species in the other cells. In three PBEsol tests outside metals, a quarter of the coverage moved a line by 0.14 to 0.37 eV, or 14 to 27% of the species' change to the vacuum level. A line also depends on its structure: bonds 0.02 Å shorter moved one molecule's Hf 4f by 0.22 eV.", "substrate": {"about": "Its own lines are of a hole in a supercell of 128 atoms of the bulk crystal, at the slab's calculated lattice. The scales' crystals have lattices of their own, so even a pure metal's line can differ a little from the one that sets its scale.", "binding_energy_eV": {"Ru 3d5/2": {"r²SCAN": 278.67, "RPBE": 278.71, "PBEsol": 278.68}, "Al 2p3/2": {"r²SCAN": 71.62, "RPBE": 71.71, "PBEsol": 71.67}}, "clean_face's_work_function_eV": {"r²SCAN": 4.75, "RPBE": 4.58, "PBEsol": 4.8}, "work_function_with_the_species_in_r²SCAN_eV": 4.93}, "lines": [{"line": "Si 2p3/2", "atom": "Si1", "which_is": "Si in SiH2, bonded to 2 H, and to 2 Ru of the surface", "atoms_like_it_with_itself": 1, "bond_lengths_ang": {"H": [1.5, 1.5], "surface Ru": [2.39, 2.39]}, "height_over_the_clean_face's_outermost_heavy_atom_ang": 1.9, "binding_energy_eV": {"r²SCAN": 98.69, "RPBE": 98.78, "PBEsol": 98.82}, "shifts": [{"from": "free SiH2's Si bonded to 2 H", "eV": {"r²SCAN": -4.85, "RPBE": -4.94, "PBEsol": -4.8}, "initial-state_part_in_r²SCAN_eV": -0.62, "final-state_part_in_r²SCAN_eV": -4.23}], "in_r²SCAN": {"bader_charge_without_and_with_the_hole_e": [1.54, 0.45], "species'_gain_of_bader_electrons_with_the_hole": 1.47, "correction_for_the_hole's_images_already_included_eV": -0.01}}, {"line": "Ru 3d5/2", "atom": "Ru2", "which_is": "surface Ru bonded to 6 Al and 4 Ru, and to Si of the species", "atoms_like_it_with_itself": 2, "bond_lengths_ang": {"Al": [2.58, 2.58, 2.6, 2.6, 2.64, 2.64], "Ru": [2.84, 3.01, 3.02, 3.12], "species Si": [2.39]}, "height_over_the_clean_face's_outermost_heavy_atom_ang": 0.1, "binding_energy_eV": {"r²SCAN": 278.8, "RPBE": 278.82, "PBEsol": 278.79}, "shifts": [{"from": "the substrate's own line", "eV": {"r²SCAN": 0.14, "RPBE": 0.11, "PBEsol": 0.11}, "initial-state_part_in_r²SCAN_eV": 0.17, "final-state_part_in_r²SCAN_eV": -0.03}], "in_r²SCAN": {"bader_charge_without_and_with_the_hole_e": [-1.86, -1.72], "correction_for_the_hole's_images_already_included_eV": 0.0}}], "agreement_of_the_functionals": {"shifts_whose_sign_they_agree_on": 2, "shifts_whose_sign_they_disagree_on": 0, "their_mean_span": "0.09 eV, or 3% of the shifts' mean size"}, "clean_face's_top_atoms'_binding_energies_in_r²SCAN_eV": ["Ru bonded to 6 Al and 4 Ru, 0.0 Å deep: 278.53", "Ru bonded to 8 Al and 6 Ru, 2.1 Å deep: 278.81"], "structure": {"about": "In Å, with z along the outward normal. The atoms with lines are numbered, and the rest of the species and the slab's nearest atoms follow.", "cell_ang": [[11.907, 0.0, 0.0], [-5.954, 8.42, 0.0], [0.0, 0.0, 20.0]], "atoms": ["Si1 0.00 0.00 0.00", "Ru2 -1.56 0.00 -1.81", "H 0.02 1.18 0.93", "H -0.01 -1.17 0.93", "Ru 1.56 -0.01 -1.81", "Al -2.98 -2.16 -1.88", "Al -2.98 2.15 -1.88", "Al 0.00 -2.08 -1.90", "Al 0.00 2.07 -1.90", "Al -3.00 0.00 -4.03", "Al 0.00 0.00 -3.94", "Ru -4.40 0.00 -1.89", "Ru -1.49 2.10 -3.97", "Ru -1.49 -2.11 -3.97"]}, "run_times": ["the ground state of a slab in VASP, in PBEsol and then RPBE and then r²SCAN (67 atoms): 902 s on 16 vCPUs (AMD EPYC).", "a core hole of a slab in VASP, in PBEsol and then RPBE and then r²SCAN, 2 runs (67 atoms): 870 to 927 s each on 16 vCPUs (AMD EPYC, Intel Xeon)."]}